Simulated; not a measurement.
{"formula": "HgAsO3", "space_group": "P-31m", "property": "lattice thermal conductivity", "of": {"temperature_K": 300}, "method": {"name": "the phonons' Boltzmann equation with three-phonon, four-phonon and isotope scattering, and wave-like tunnelling between branches, on forces from r²SCAN", "program": "The DFT code, phono3py 4.13 and FourPhonon 1.3, with our own scripts for the force constants", "known_error": "In our tests near 300 K, some in PBEsol, crystals that were too anharmonic for this method or had imaginary modes came out at 0.3 to 4 times the measured value."}, "notes": ["The crystal is taken as perfectly ordered, and any mixing of its elements on one kind of site, as in a solid solution, would usually lower the conductivity, and greatly if their masses differ widely.", "Wavevectors q are in the reciprocal axes of the conventional cell.", "The values leave out spin–orbit coupling.", "The remaining notes are on the crystal's structure and ground state.", "The gap in r²SCAN is typically 20 to 30% too narrow, by our tests."], "caution": "Some of these results are doubtful; see the notes after them.", "values": {"conductivity_W_per_m_K": null}, "structure": {"cell": {"a": 4.861, "c": 7.677}, "sites": [["Hg", "2e", 0, 0, 0.3335], ["As", "2c", "1/3", "2/3", 0], ["O", "6k", 0.3783, 0, 0.1335]], "relaxed_in": "r²SCAN", "starting_structure": "a calculated one from the Materials Project"}, "ground_state": {"method": "r²SCAN", "program": "dft", "energy_above_hull_meV_per_atom": 0, "magnetic_order": "none"}, "notes_on_the_results": {"notes": ["The conductivity isn't settled, since at 300 K the calculated widths of its phonons are on average 8.1% of their frequencies, and we trust this perturbation theory only up to 8%. Without four-phonon scattering, whose calculated rates are unsure once they are so high, the mean width would be 3.3%. The fitted force constants give no imaginary phonon.", "The solution itself came to 2.44 W/(m K), as a mean over directions. That and the figures below may be far off, and count as no values. In our tests, crystals that were too anharmonic mostly came out at 0.4 to 0.9 times their measured conductivities, but CuI at 4 times. The force constants were fitted to the forces in 96 randomly displaced supercells, with Born charges found by perturbation theory with r²SCAN.", "By direction, the solution came to 3.43 W/(m K) in the plane of a and b, and 0.45 along c.", "The heat capacity is 1.94 MJ/(m³ K). In displacements as large as classical thermal motion's, the cubic forces are 13% of the harmonic ones. The strongest bonds set that figure, which says little of a loosely held atom. Over all the modes, most of which carry little heat, the phonons' widths are on average 8.1% of their frequencies, and would be 3.3% without four-phonon scattering. Four-phonon collisions make 14% of the scattering of those that carry the heat.", "Half of the heat is carried by phonons below 236 cm⁻¹, and nine tenths below 413, in a spectrum that reaches 756. Half is carried by free paths of over 4.5 nm, in modes that hold 7.6% of the heat capacity. Half is carried by phonons that are faster than 2.7 km/s, and half by those that live longer than 1.5 ps. These medians follow whichever modes still carry the heat, so more scattering can raise them. Those figures are of the mean over directions. In the worst one, half of the heat is carried by modes that hold 1.1% of the heat capacity, and the carriers' velocities have a median component that way of 1.6 km/s, and their lifetimes a median of 1.0 ps. In the best, those are 4.4%, 2.4 km/s and 1.6 ps.", "By frequency, in steps of 100 cm⁻¹ from zero, the shares of the heat are 8, 34, 19, 27, 5 and 4%, with 4% above 600. By branch, counted from the lowest at each wavevector, the first 6 carry 0, 1, 0, 1, 3 and 9%, and the other 24 together 85%.", "These are the 8 modes with the largest shares of the heat on this mesh of 847 wavevectors, each with its number of equivalent wavevectors, its frequency, speed and lifetime, and their joint share: branch 8 at q = (3/11, 0, 3/7), ×12, 175 cm⁻¹, 5.6 km/s, 1.9 ps, 1.1%; branch 5 at q = (1/11, 0, 0), ×6, 35 cm⁻¹, 3.5 km/s, 5.1 ps, 1.0%; branch 8 at q = (2/11, 1/11, 0), ×12, 150 cm⁻¹, 4.9 km/s, 2.2 ps, 1.0%; branch 8 at q = (3/11, 0, 1/7), ×12, 164 cm⁻¹, 4.4 km/s, 2.5 ps, 0.9%; branch 10 at q = (5/11, 0, 1/7), ×12, 255 cm⁻¹, 4.1 km/s, 3.0 ps, 0.9%; branch 8 at q = (3/11, 0, 2/7), ×12, 169 cm⁻¹, 4.7 km/s, 2.1 ps, 0.8%; branch 10 at q = (5/11, 0, 3/7), ×12, 254 cm⁻¹, 4.3 km/s, 2.7 ps, 0.8%; branch 10 at q = (5/11, 0, 2/7), ×12, 254 cm⁻¹, 4.2 km/s, 2.8 ps, 0.8%. The modes nearest Γ also stand for the longer waves that the mesh misses, so their shares, and those of the lowest frequencies, depend on the mesh.", "It would be 27% higher without four-phonon scattering, the same with one isotope of each element, and 1% lower by relaxation times, which treat every collision as resisting the flow. Tunnelling between modes gives 11% of it, or 0.26 W/(m K), which is left out of the shares of the heat above. In grains of 100 nm, whose walls scatter every phonon, it is 2.33 W/(m K), or 95% as much. That includes 0.26 W/(m K) of tunnelling, which was calculated again with the walls' scattering added to the modes' widths. Of the heat in those grains, tunnelling aside, half is carried below 237 cm⁻¹ and nine tenths below 416, and the lowest three branches carry 2%. With tunnelling, the conductivity within such a grain is 3.28 W/(m K) along a, 3.28 along b and 0.44 along c. Tunnelling isn't calculated again for the mean values without four-phonon scattering and with one isotope of each element, but is held at 0.26 W/(m K).", "By the fitted force constants, the lowest optical mode at Γ is 30 cm⁻¹, moving the atoms mostly perpendicular to c, with 100% of its kinetic energy on Hg; and the lowest mode of the waves that double the cell, at A, is 11 cm⁻¹, moving the atoms mostly perpendicular to c, with 80% of its kinetic energy on Hg and 12% on As. Under 40 cm⁻¹ the fit can be off by tens of cm⁻¹, and can hide a weak instability. A mode can be low because its atoms are heavy, so these shares needn't show which atom is held most loosely.", "At 300 K its phonons are strongly damped. Heat then also shifts their frequencies, which is left out, and can change the value by a third or more.", "A separate calculation of its harmonic spectrum, by frozen waves, found no imaginary mode at its own wavevectors."]}, "run_times": {"this_property": ["Drawing of randomly displaced supercells: 1 s on 4 vCPUs (AMD EPYC).", "r²SCAN single point, 82 runs: from 9 s (30 atoms, 2×2×2 k-mesh) to 44 s (50 atoms, 6 k-points) on 4 vCPUs (Intel Xeon), summing to 37 min.", "r²SCAN single point, 18 runs (50 atoms): from 8 s to 16 s (both of those: 8 k-points) on 16 vCPUs (Intel Xeon), summing to 3.2 min.", "r²SCAN DFPT permittivity and Born charges with their ground state (10 atoms, 144 k-points, 320-point k-mesh for the density and further k-points of its own for the field's response): 55 s on 4 vCPUs (AMD EPYC 9R45).", "phono3py and FourPhonon, phonon Boltzmann transport with three-phonon scattering and randomly sampled four-phonon processes, after a fit of force constants to given forces (10 atoms, 847 three-phonon q-points): 2.4 min on 16 vCPUs (Intel Xeon).", "Together these used 4.0 vCPU-hours."]}}